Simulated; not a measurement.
{"material": "Hf0.5Zr0.5O2 with Gd on 12.5% of the cation sites and compensating vacancies on 3.12% of the O sites, as a (111) film at 0% biaxial strain", "series": ["Hf0.5Zr0.5O2 with 2n Gd on cation sites and n anion vacancies, in a cell of 32 formula units, as a (111) film at 0% strain: the number n changes", "Hf0.5Zr0.5O2 with 4 X on cation sites and 2 anion vacancies, in a cell of 32 formula units, as a (111) film at 0% strain: the element X changes", "Fluorite oxides with 4 Gd on cation sites and 2 anion vacancies, in a cell of 32 formula units, as a (111) film at 0% strain: the host changes", "Hf0.5Zr0.5O2 with 4 Gd on cation sites and 2 anion vacancies, in a cell of 32 formula units, as a (111) film: the strain changes"], "method": "Plane-wave PAW DFT in our DFT code, with static nuclei, in a neutral periodic cell of 32 formula units, Hf14Zr14Gd4O62. Structures were searched with the learned potential PET-MAD, which also proposed the steps, and relaxed on r²SCAN+rVV10's forces at the k-point (¼, ¼, ¼). Values in r²SCAN, PBEsol and LDA are each relaxed again in that functional, on its own lattice, and HSE06's are single points on the r²SCAN+rVV10 structures. Energies, gaps and charges are taken on four k-points that include Γ, after a search for lower electronic states, which also tries spin in the main method, and in the others if the gap is narrow. A gap is between the last filled and the first empty level there, a defect's included. The smooth cutoff is centred at 570 eV, or 510 eV in HSE06. The film is a bulk cell with no surfaces, whose plane is held at this strain from the same composition's stress-free polar phase (positive is tensile). It can stretch and shear out of that plane. The polar phase's long axis is a, its polar and spacer layers alternate along b, and its polar axis is c. Space groups are those of the pure oxides. Each phase was tested for a plateau by relaxing its atoms further, towards 0.001 eV/Å, and then its cell if they moved, and any fall of over 0.5 meV per formula unit was kept. The cations are in one fixed quasi-random arrangement. The 4f shell of Gd is held in the core. Coordinations are Hoppe's effective ones, with their weighted bond lengths. PET-MAD tried each compensating vacancy or guest anion on each site in turn, separately in each stress-free phase. With several such vacancies that reaches only a few of their arrangements, so a phase's lowest one may lie several to tens of meV per formula unit under the one that is given. The search for the tetragonal phase leans against forms in which Hf and Zr lose their eighth bond, and of two searches for a sevenfold phase, one that keeps it whole is preferred to one that half collapses. Each rival phase is clamped to the same plane, in the lowest of the orientations that fit it best. The polar phase has the film's named orientation, and is listed again in its own lowest one, which is the fair match for its rivals. Lattices are in the first one's axes. The orientations that are tried follow the pure phase's shape and symmetry, so with dopants or vacancies an untried one can lie lower. Only a second search, over more orientations, found the monoclinic phase. The first search's cell relaxed to a structure nearer to the tetragonal phase, and ended 90.4 meV per formula unit lower in r²SCAN+rVV10. The other methods keep the main one's orientations, which needn't be their lowest, as the functionals differ in how far they favour a denser one. A phase that wasn't found may last in an orientation that fits less well. Two cells' levels are lined up by the mean electrostatic potential at their O atoms. There is no vibrational, surface or interface energy.", "known_errors": ["The checks against measurements give mean differences, for r²SCAN+rVV10 unless another method is named. Our marks were set beforehand. A value's is in brackets, and changes between compositions or stresses have to be within 50% of their size, with 80% going the right way.", "The polar phase's lattice constants, against measured ones of HfO2 with Ce, Y or Zr and of ZrO2: 0.6% off on 16 values (mark 1%). This met our marks.", "The HSE06 gap, against a film of Hf0.5Zr0.5O2: 6% too high on 1 value (mark 10%). This met our marks.", "The tetragonal phase's energy over the monoclinic's at 0 K, against the heats of that change in hot HfO2 and ZrO2: 28% too high on 2 values (mark 30%); the change is 98% off. This missed our marks.", "Whether the dopants with which one lab found a high remanent polarisation (Y, La, Sr, Ba, Nd, Sm and Er) favour polar over monoclinic HfO2, at 6.25%, more than those with a low one (Al, Ga, In, Mg, Co and Ni): 42 of 42 pairs go the right way. This met our marks. The order within either group wasn't tested.", "Which way HfO2's phases move with more Y, Sr, Ba, Mg or Ce, against experiment: 5 of 6 go the right way. This met our marks. The wrong one is Mg's.", "Other dopants weren't checked, nor the effects of vacancies or strain.", "VASP's r²SCAN+rVV10 differs by 6% on 23 energies (of 36 meV per formula unit on average).", "In undoped crystals, on 33 energies (of 47 meV per formula unit on average), the differences from the RPA are 6% for r²SCAN+rVV10, 33% for r²SCAN, 13% for PBEsol, 35% for LDA and 50% for HSE06.", "A doped cell's stress-free phases are searched twice, the second time harder. So a lower form may remain.", "Another quasi-random arrangement of the dopants changed 84 energies between phases by 24% on average, and 28 meV per formula unit at most."], "doubts": ["Some of these results are doubtful; see the notes after them."], "energy_over_the_polar_phase_meV_per_formula_unit": {"monoclinic (P2₁/c)": {"r²SCAN+rVV10": 78.7, "r²SCAN": 76.5, "PBEsol": 73.1, "LDA": 79.3, "HSE06": 87.0, "methods_agree_on_the_sign": "yes"}, "antipolar orthorhombic (Pbca)": {"r²SCAN+rVV10": -2.6, "r²SCAN": -1.0, "PBEsol": -0.8, "LDA": -1.4, "HSE06": 1.1, "methods_agree_on_the_sign": "too close to tell"}, "tetragonal (P4₂/nmc)": {"r²SCAN+rVV10": -22.3, "r²SCAN": -15.0, "PBEsol": -20.6, "LDA": -35.8, "HSE06": -16.4, "methods_agree_on_the_sign": "yes"}, "best-oriented polar": {"r²SCAN+rVV10": 0.0, "r²SCAN": 0.0, "PBEsol": 0.0, "LDA": 0.0, "HSE06": 0.0, "methods_agree_on_the_sign": "too close to tell"}}, "lowest_of_these": {"r²SCAN+rVV10": "tetragonal", "r²SCAN": "tetragonal", "PBEsol": "tetragonal", "LDA": "tetragonal", "HSE06": "tetragonal"}, "changes": {"from": "Hf0.5Zr0.5O2 with Gd on 12.5% of the cation sites and compensating vacancies on 3.12% of the O sites, stress-free", "the monoclinic (P2₁/c) phase's energy over that of the polar phase in the film's named orientation, in meV per formula unit": {"r²SCAN+rVV10": 90.2, "r²SCAN": 102.9, "PBEsol": 99.5, "LDA": 91.9, "HSE06": 123.4, "methods_agree_on_the_sign": "yes"}, "the antipolar orthorhombic (Pbca) phase's energy over that of the polar phase in the film's named orientation, in meV per formula unit": {"r²SCAN+rVV10": -0.9, "r²SCAN": -1.2, "PBEsol": -0.8, "LDA": -0.7, "HSE06": -0.5, "methods_agree_on_the_sign": "too close to tell"}, "the tetragonal (P4₂/nmc) phase's energy over that of the polar phase in the film's named orientation, in meV per formula unit": {"r²SCAN+rVV10": 3.9, "r²SCAN": 3.5, "PBEsol": 3.8, "LDA": 4.5, "HSE06": 2.8, "methods_agree_on_the_sign": "yes", "note": "In the other case the tetragonal cell has lost many of its eighth bonds, and the tetragonal cell is closer to cubic than to tetragonal."}, "the polar phase's gap, in eV": {"r²SCAN+rVV10": 0.0, "r²SCAN": -0.01, "PBEsol": 0.0, "LDA": 0.0, "HSE06": 0.0, "methods_agree_on_the_sign": "too close to tell"}, "the polar phase's last filled and first empty levels, in eV": {"HSE06": [0.01, 0.01]}}, "phases": {"polar orthorhombic (Pca2₁)": {"search": "PET-MAD relaxed 17 starts, of which 17 kept this phase, and r²SCAN+rVV10 refined 1.", "r²SCAN+rVV10": {"a_b_c_A": [5.261, 5.095, 5.145], "angles_deg": [89.8, 90.0, 90.0], "volume_per_cation_site_A3": 34.48, "by_element": {"Gd": {"coordination": 6.8, "bond_A": 2.321, "bader_charge_e": 2.21}, "Hf": {"coordination": 6.5, "bond_A": 2.123, "bader_charge_e": 2.72}, "Zr": {"coordination": 6.6, "bond_A": 2.145, "bader_charge_e": 2.68}, "O": {"coordination": 3.3, "bond_A": 2.147, "bader_charge_e": -1.36}}, "mean_anion_shifts_from_fluorite_A": {"tetragonal_along_a": 0.307, "polar_along_c": 0.237, "antipolar_along_c": 0.23}, "mean_stress_in_the_plane_GPa": 0.6, "rms_shift_from_the_pure_phase_A": 0.2}, "r²SCAN": {"a_b_c_A": [5.278, 5.107, 5.158], "angles_deg": [89.8, 90.0, 90.0]}, "PBEsol": {"a_b_c_A": [5.251, 5.088, 5.136], "angles_deg": [89.8, 90.0, 90.0]}, "LDA": {"a_b_c_A": [5.201, 5.05, 5.096], "angles_deg": [89.8, 90.0, 90.0]}, "gap_eV": {"r²SCAN+rVV10": 4.14, "r²SCAN": 4.18, "PBEsol": 3.72, "LDA": 3.71, "HSE06": 5.27}, "lowest_sites_found": [{"what": "anion vacancy", "bonded_sites": ["Gd", "Hf", "Zr"], "nearest_dopant_A": 2.0, "nearest_vacancy_A": 5.8}, {"what": "anion vacancy", "bonded_sites": ["Hf", "Hf", "Zr"], "nearest_dopant_A": 3.5, "nearest_vacancy_A": 5.8}]}, "monoclinic (P2₁/c)": {"search": "PET-MAD relaxed 14 starts, of which 6 kept this phase, and r²SCAN+rVV10 refined 7.", "r²SCAN+rVV10": {"a_b_c_A": [5.12, 5.294, 4.99], "angles_deg": [89.3, 93.4, 89.3], "volume_per_cation_site_A3": 33.76, "by_element": {"Gd": {"coordination": 6.7, "bond_A": 2.307, "bader_charge_e": 2.2}, "Hf": {"coordination": 6.4, "bond_A": 2.104, "bader_charge_e": 2.7}, "Zr": {"coordination": 6.5, "bond_A": 2.131, "bader_charge_e": 2.67}, "O": {"coordination": 3.3, "bond_A": 2.127, "bader_charge_e": -1.35}}, "mean_stress_in_the_plane_GPa": -7.2}, "r²SCAN": {"a_b_c_A": [5.145, 5.303, 5.003], "angles_deg": [89.3, 93.3, 89.3]}, "PBEsol": {"a_b_c_A": [5.113, 5.288, 4.979], "angles_deg": [89.3, 93.4, 89.3]}, "LDA": {"a_b_c_A": [5.057, 5.252, 4.94], "angles_deg": [89.3, 93.4, 89.3]}, "gap_eV": {"r²SCAN+rVV10": 4.21, "r²SCAN": 4.29, "PBEsol": 3.72, "LDA": 3.67, "HSE06": 5.31}, "last_filled_and_first_empty_levels'_shifts_from_the_polar_phase_eV": {"HSE06": [-0.08, -0.05]}, "lowest_sites_found": [{"what": "anion vacancy", "bonded_sites": ["Gd", "Hf", "Zr"], "nearest_dopant_A": 2.1, "nearest_vacancy_A": 5.6}, {"what": "anion vacancy", "bonded_sites": ["Hf", "Hf", "Zr"], "nearest_dopant_A": 3.4, "nearest_vacancy_A": 5.6}]}, "antipolar orthorhombic (Pbca)": {"search": "PET-MAD relaxed 22 starts, of which 22 kept this phase, and r²SCAN+rVV10 refined 3.", "r²SCAN+rVV10": {"a_b_c_A": [5.248, 5.074, 5.142], "angles_deg": [90.1, 90.2, 90.4], "volume_per_cation_site_A3": 34.23, "by_element": {"Gd": {"coordination": 6.8, "bond_A": 2.315, "bader_charge_e": 2.21}, "Hf": {"coordination": 6.6, "bond_A": 2.124, "bader_charge_e": 2.72}, "Zr": {"coordination": 6.6, "bond_A": 2.142, "bader_charge_e": 2.68}, "O": {"coordination": 3.4, "bond_A": 2.145, "bader_charge_e": -1.36}}, "mean_stress_in_the_plane_GPa": -0.7}, "r²SCAN": {"a_b_c_A": [5.261, 5.087, 5.156], "angles_deg": [90.1, 90.2, 90.4]}, "PBEsol": {"a_b_c_A": [5.238, 5.067, 5.134], "angles_deg": [90.1, 90.1, 90.4]}, "LDA": {"a_b_c_A": [5.181, 5.034, 5.096], "angles_deg": [90.0, 90.2, 90.4]}, "gap_eV": {"r²SCAN+rVV10": 4.19, "r²SCAN": 4.23, "PBEsol": 3.74, "LDA": 3.79, "HSE06": 5.3}, "last_filled_and_first_empty_levels'_shifts_from_the_polar_phase_eV": {"HSE06": [-0.06, -0.03]}, "lowest_sites_found": [{"what": "anion vacancy", "bonded_sites": ["Gd", "Hf", "Zr"], "nearest_dopant_A": 2.0, "nearest_vacancy_A": 5.3}, {"what": "anion vacancy", "bonded_sites": ["Hf", "Hf", "Zr"], "nearest_dopant_A": 3.5, "nearest_vacancy_A": 5.3}]}, "tetragonal (P4₂/nmc)": {"search": "PET-MAD relaxed 27 starts, of which 27 kept this phase, and r²SCAN+rVV10 refined 4.", "r²SCAN+rVV10": {"a_b_c_A": [5.161, 5.144, 5.133], "angles_deg": [89.4, 91.2, 90.6], "volume_per_cation_site_A3": 34.06, "by_element": {"Gd": {"coordination": 7.5, "bond_A": 2.354, "bader_charge_e": 2.22}, "Hf": {"coordination": 6.6, "bond_A": 2.134, "bader_charge_e": 2.73}, "Zr": {"coordination": 6.9, "bond_A": 2.168, "bader_charge_e": 2.69}, "O": {"coordination": 3.5, "bond_A": 2.169, "bader_charge_e": -1.37}}, "mean_stress_in_the_plane_GPa": 1.9, "rms_shift_from_the_pure_phase_A": 0.31, "share_of_Hf_and_Zr_with_eight_bonds_of_those_that_vacancies_allow": 0.52}, "r²SCAN": {"a_b_c_A": [5.177, 5.161, 5.141], "angles_deg": [89.4, 91.3, 90.5]}, "PBEsol": {"a_b_c_A": [5.15, 5.133, 5.125], "angles_deg": [89.4, 91.2, 90.6]}, "LDA": {"a_b_c_A": [5.105, 5.088, 5.085], "angles_deg": [89.5, 91.2, 90.6]}, "gap_eV": {"r²SCAN+rVV10": 4.42, "r²SCAN": 4.42, "PBEsol": 3.93, "LDA": 3.93, "HSE06": 5.58}, "last_filled_and_first_empty_levels'_shifts_from_the_polar_phase_eV": {"HSE06": [-0.03, 0.28]}, "note": "It's nearer to the cubic phase than to the tetragonal one, and that shift is from the cubic one.", "lowest_sites_found": [{"what": "anion vacancy", "bonded_sites": ["Gd", "Hf", "Hf", "Zr"], "nearest_dopant_A": 2.2, "nearest_vacancy_A": 5.7}, {"what": "anion vacancy", "bonded_sites": ["Hf", "Hf", "Zr", "Zr"], "nearest_dopant_A": 4.2, "nearest_vacancy_A": 5.7}]}, "best-oriented polar": {"search": "PET-MAD relaxed 22 starts, of which 22 kept this phase, and r²SCAN+rVV10 refined 4.", "r²SCAN+rVV10": {"a_b_c_A": [5.261, 5.095, 5.145], "angles_deg": [89.8, 90.0, 90.0], "volume_per_cation_site_A3": 34.48, "by_element": {"Gd": {"coordination": 6.8, "bond_A": 2.321, "bader_charge_e": 2.21}, "Hf": {"coordination": 6.5, "bond_A": 2.123, "bader_charge_e": 2.72}, "Zr": {"coordination": 6.6, "bond_A": 2.145, "bader_charge_e": 2.68}, "O": {"coordination": 3.3, "bond_A": 2.147, "bader_charge_e": -1.36}}, "mean_stress_in_the_plane_GPa": 0.6}, "r²SCAN": {"a_b_c_A": [5.278, 5.107, 5.158], "angles_deg": [89.8, 90.0, 90.0]}, "PBEsol": {"a_b_c_A": [5.251, 5.088, 5.136], "angles_deg": [89.8, 90.0, 90.0]}, "LDA": {"a_b_c_A": [5.201, 5.05, 5.096], "angles_deg": [89.8, 90.0, 90.0]}, "gap_eV": {"r²SCAN+rVV10": 4.14, "r²SCAN": 4.18, "PBEsol": 3.72, "LDA": 3.71, "HSE06": 5.27}, "last_filled_and_first_empty_levels'_shifts_from_the_polar_phase_eV": {"HSE06": [0.0, 0.0]}}, "non-polar orthorhombic (Pbcn)": {"not_found": "It wasn't found without stress, so it wasn't tried as a film."}}, "r²SCAN+rVV10_structure_of_the_polar_phase": {"cell_A": [[10.523, 0.015, 0.016], [-0.012, 10.189, 0.016], [-0.012, 0.015, 10.289]], "fractional_positions": {"Gd": "0.0135 0.0030 0.9988; 0.2383 0.5167 0.2689; 0.4986 0.5092 0.5021; 0.4877 0.7466 0.7523", "Hf": "0.0163 0.0103 0.4931; 0.9814 0.2423 0.7503; 0.0080 0.5055 0.5064; 0.9828 0.7416 0.2486; 0.2645 0.2435 0.4980; 0.2391 0.7487 0.5158; 0.5040 0.2340 0.2554; 0.4891 0.2473 0.7577; 0.5178 0.5060 0.9940; 0.4918 0.7378 0.2330; 0.7398 0.0099 0.7518; 0.7672 0.2427 0.0014; 0.7704 0.2443 0.4973; 0.7684 0.7348 0.9941", "Zr": "0.9846 0.2445 0.2464; 0.0178 0.5067 0.0016; 0.9802 0.7392 0.7487; 0.2359 0.0100 0.2495; 0.2375 0.0091 0.7371; 0.2598 0.2304 0.9817; 0.2326 0.5082 0.7506; 0.2648 0.7395 0.0007; 0.5196 0.0074 0.0015; 0.5209 0.0218 0.5184; 0.7404 0.0033 0.2512; 0.7313 0.5076 0.2498; 0.7347 0.5082 0.7480; 0.7609 0.7401 0.4962", "O": "0.1436 0.1487 0.1235; 0.1187 0.1507 0.3727; 0.1346 0.1418 0.6172; 0.1242 0.1461 0.8604; 0.0777 0.4023 0.1754; 0.1737 0.4128 0.4552; 0.0634 0.4083 0.6875; 0.1858 0.4054 0.9337; 0.1286 0.6541 0.1261; 0.1024 0.6470 0.3853; 0.1216 0.6394 0.6306; 0.1150 0.6378 0.8766; 0.0730 0.9071 0.1891; 0.1815 0.9137 0.4201; 0.0812 0.8947 0.6557; 0.1903 0.8936 0.8984; 0.3880 0.1393 0.1264; 0.3761 0.0957 0.3804; 0.3884 0.1302 0.6263; 0.3691 0.0982 0.8714; 0.3912 0.3537 0.3683; 0.3252 0.3525 0.6647; 0.4271 0.3400 0.9278; 0.3909 0.6037 0.1264; 0.3661 0.6771 0.3821; 0.3568 0.6187 0.6296; 0.3640 0.6009 0.8831; 0.3257 0.8516 0.1761; 0.3436 0.8797 0.6233; 0.4344 0.8410 0.9469; 0.6423 0.1390 0.1284; 0.6225 0.1416 0.3809; 0.6381 0.1535 0.6260; 0.6166 0.1444 0.8780; 0.5595 0.4012 0.1668; 0.6715 0.3934 0.4133; 0.5689 0.4103 0.6906; 0.6815 0.4031 0.9275; 0.6342 0.6399 0.1205; 0.6143 0.6466 0.3642; 0.6380 0.6423 0.6208; 0.6259 0.6368 0.8788; 0.5695 0.9119 0.1801; 0.6557 0.8984 0.4264; 0.5760 0.9294 0.6827; 0.6832 0.9068 0.9264; 0.8817 0.1129 0.1321; 0.8667 0.1062 0.3785; 0.8888 0.1044 0.6252; 0.8609 0.1155 0.8719; 0.8192 0.3473 0.1733; 0.9289 0.3440 0.4230; 0.8204 0.3432 0.6695; 0.9353 0.3378 0.9288; 0.8837 0.6074 0.1244; 0.8605 0.6049 0.3751; 0.8798 0.6079 0.6247; 0.8684 0.5971 0.8743; 0.8201 0.8427 0.1685; 0.9212 0.8495 0.4188; 0.8194 0.8456 0.6721; 0.9247 0.8297 0.9156"}}, "notes_on_the_results": {"doubts": ["The cell that is listed as the monoclinic phase is strongly distorted, and lies 27% of the way to the polar phase.", "The cell that is listed as tetragonal is so only on average. It has distorted with the cell's own period, and only 52% of the Hf and Zr that could have eight bonds keep them. An undistorted tetragonal phase would lie higher."]}, "run_times": ["one phase's search with PET-MAD, and its r²SCAN+rVV10 relaxations in our DFT code, 3 runs (94 atoms): 1,445 to 1,863 s each on 4 vCPUs (AMD EPYC).", "one phase's search with PET-MAD, and its r²SCAN+rVV10 relaxations in our DFT code, 7 runs (94 atoms): 797 to 6,598 s each on 8 vCPUs (AMD EPYC).", "tighter r²SCAN+rVV10 relaxations of the phases in our DFT code, 6 runs (94 atoms): 59 to 133 s each on 8 vCPUs (AMD EPYC, AMD EPYC 9755, Intel Xeon).", "one phase's r²SCAN+rVV10 relaxations in our DFT code as a clamped film, with starts and steps from PET-MAD, 6 runs (94 atoms): 328 to 1,612 s each on 8 vCPUs (AMD EPYC, AMD EPYC 9755, Intel Xeon).", "r²SCAN+rVV10 single points in our DFT code, with a search for lower electronic states and Bader charges (94 atoms): 1,164 s on 8 vCPUs (AMD EPYC).", "the phases, bands and saddle relaxed again in r²SCAN, in our DFT code, with steps from PET-MAD, 2 runs (94 atoms): 159 to 1,301 s each on 8 vCPUs (AMD EPYC, AMD EPYC 9755).", "tighter r²SCAN relaxations of the phases in our DFT code, 2 runs (94 atoms): 46 to 250 s each on 8 vCPUs (AMD EPYC, AMD EPYC 9755).", "r²SCAN single points in our DFT code, with a search for lower electronic states (94 atoms): 402 s on 8 vCPUs (AMD EPYC).", "the phases, bands and saddle relaxed again in PBEsol, in our DFT code, with steps from PET-MAD, 2 runs (94 atoms): 80 to 912 s each on 8 vCPUs (AMD EPYC, AMD EPYC 9755).", "tighter PBEsol relaxations of the phases in our DFT code, 2 runs (94 atoms): 39 to 227 s each on 8 vCPUs (AMD EPYC, AMD EPYC 9755).", "PBEsol single points in our DFT code, with a search for lower electronic states (94 atoms): 271 s on 8 vCPUs (AMD EPYC).", "the phases, bands and saddle relaxed again in LDA, in our DFT code, with steps from PET-MAD, 2 runs (94 atoms): 86 to 710 s each on 8 vCPUs (AMD EPYC, AMD EPYC 9755).", "tighter LDA relaxations of the phases in our DFT code, 2 runs (94 atoms): 34 to 141 s each on 8 vCPUs (AMD EPYC, AMD EPYC 9755).", "LDA single points in our DFT code, with a search for lower electronic states (94 atoms): 252 s on 8 vCPUs (AMD EPYC).", "HSE06 single points in our DFT code, with a search for lower electronic states, 2 runs (94 atoms): 61 to 70 s each on one H100."]}